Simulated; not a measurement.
{"formula": "Ba3Sc2F12", "space_group": "P4/mbm", "property": "Seebeck coefficient against doping and temperature", "of": {"carriers": "electrons"}, "method": {"name": "Boltzmann equation at a constant relaxation time, on HSE06's bands with spin–orbit coupling, as our own script fitted them to its levels and r²SCAN's", "program": "The DFT code and BoltzTraP2 26.3.1", "known_error": "In our only tests with gaps over 1 eV in r²SCAN, on three oxides and TiCoSb, whose gaps reach 2.2 eV, it fell short of all 14 measured coefficients, typically by a third. Our checks add no k-points between the lines that a note describes, so a value can occasionally be off by several times what they show, above all where many bands cross near an edge, as in a supercell."}, "notes": ["Each mass is that of one parabolic band with as many electrons and the same conductivity or Seebeck coefficient.", "The values without an axis are for grains of all orientations side by side.", "While one sign of carrier conducts, the coefficient depends on how the relaxation time changes with energy, and not on its length. The second set of values has scattering in proportion to the density of states, which in doped crystals missed measurements by more, nearly always falling short, and sometimes had the wrong sign.", "Doping only moves the Fermi level in the static crystal's bands, which is crude at 10²¹ per cm³. Phonon drag and polarons are left out, and whether the crystal can be so doped or so heated isn't calculated.", "The remaining notes are on the crystal's structure and ground state.", "The gap of a halide in r²SCAN is typically 25 to 35% too narrow, by our tests."], "caution": "Some of these results are doubtful; see the notes after them.", "structure": {"cell": {"a": 9.49, "c": 5.575}, "sites": [["Ba", "2a", 0, 0, 0], ["Ba", "4h", 0.1792, 0.6792, 0.5], ["Sc", "4g", 0.3681, 0.8681, 0], ["F", "4f", 0, 0.5, 0.2177], ["F", "4g", 0.2124, 0.7124, 0], ["F", "16l", 0.0567, 0.2298, 0.2527]], "relaxed_in": "r²SCAN", "starting_structure": "a calculated one from the Materials Cloud three-dimensional crystals database, as copied in the data set Massive Atomic Diversity"}, "values": {"net_doping_per_cm3": [1e+18, 1e+19, 1e+20, 1e+21], "seebeck_coefficient_microvolt_per_K": {"300 K": [-686, -487, -292, -116], "600 K": [-780, -582, -384, -192], "900 K": [-826, -627, -429, -232]}, "seebeck_coefficient_with_scattering_by_density_of_states_microvolt_per_K": {"300 K": [-620, -422, -226, -45], "600 K": [-722, -523, -325, -132], "900 K": [-800, -601, -404, -213]}, "seebeck_coefficient_by_axis_microvolt_per_K": {"a": {"300 K": [-680, -482, -286, -106], "600 K": [-771, -572, -375, -181], "900 K": [-818, -619, -421, -225]}, "c": {"300 K": [-695, -497, -302, -135], "600 K": [-795, -597, -399, -207], "900 K": [-836, -638, -440, -242]}}, "conductivity_over_relaxation_time_1e18_per_ohm_m_s": {"300 K": [0.0037, 0.036, 0.35, 2.5], "600 K": [0.0016, 0.016, 0.16, 1.3], "900 K": [0.00096, 0.0096, 0.095, 0.86]}, "conductivity_over_relaxation_time_by_axis_1e18_per_ohm_m_s": {"a": {"300 K": [0.0036, 0.036, 0.34, 2.4], "600 K": [0.0015, 0.015, 0.14, 1.2], "900 K": [0.00085, 0.0084, 0.084, 0.75]}, "c": {"300 K": [0.0038, 0.038, 0.37, 2.8], "600 K": [0.0019, 0.019, 0.18, 1.6], "900 K": [0.0012, 0.012, 0.12, 1.1]}}, "fermi_level_above_the_conduction_band_bottom_eV": {"300 K": [-0.15, -0.09, -0.03, 0.05], "600 K": [-0.38, -0.26, -0.14, -0.01], "900 K": [-0.62, -0.45, -0.27, -0.08]}, "conductivity_mass_in_electron_masses": {"300 K": [7.7, 7.7, 8.0, 11], "600 K": [18, 18, 18, 21], "900 K": [29, 29, 30, 33]}, "seebeck_mass_in_electron_masses": {"300 K": [4.4, 4.4, 4.4, 4.3], "600 K": [4.6, 4.6, 4.6, 4.5], "900 K": [4.4, 4.4, 4.3, 4.2]}, "highest_power_factor_over_relaxation_time_1e10_W_per_m_K2_s": {"300 K": 4.1, "600 K": 4.9, "900 K": 4.7}, "doping_at_that_power_factor_per_cm3": {"300 K": 4e+20, "600 K": 1e+21, "900 K": 1e+21}, "seebeck_coefficient_at_that_power_factor_microvolt_per_K": {"300 K": -176, "600 K": -192, "900 K": -232}, "gap_of_these_bands_eV": 8.6}, "ground_state": {"method": "r²SCAN", "program": "dft", "energy_above_hull_meV_per_atom": 0, "magnetic_order": "none"}, "notes_on_the_results": {"notes": ["The electrons are so heavy that they may hop rather than move in bands, which the calculation assumes.", "The bands are r²SCAN's, corrected by a fit to HSE06's own levels at 26 k-points. Near the edges the fit misses a point that is left out of it by about 7 meV, on average.", "The bands have a gap of 8.60 eV, against a gap of 6.84 eV in r²SCAN with spin–orbit coupling.", "Within 0.3 eV of their bottom, the conduction bands have minima at Γ (one valley), at X (2 valleys, 0.07 eV higher), at X (one valley, shared by 2 bands, 0.14 eV higher), at Γ (one valley, 0.16 eV higher) and further off at other points. Valleys with a barrier of under 15 meV between them count as one. Where two bands cross, the interpolation can make the crossing look like a valley.", "The sums count the calculated bands' states within 1.2 eV of the band edges, with BoltzTraP2's limit on the Fermi function's argument (fd._FD_XMAX) set to 60. For the second set, our script finds the mean squared velocity at each energy in bins of 0.005 meV, on up to eight randomly shifted k-meshes.", "BoltzTraP2 interpolated the bands from 101 k-points that symmetry leaves distinct, and misses further points near the edges by about 1 meV. The crystal's lattice planes lie up to 9.5 Å apart, so each k-point near a band edge was put on a line of 12 across the zone, at right angles to those planes. As a check, the sums were repeated with lines of half as many, with other random shifts. That changes the given tables of Seebeck coefficients and conductivities by 3% or less, with a coefficient's size taken as at least 86 μV/K and at most 500.", "The highest power factor is sought among the dopings of 10¹⁷ to 10²¹ per cm³ that give the coefficient the carriers' own sign, and leave the Fermi level within 0.5 eV of the gap. At 600 and 900 K it is still rising at one of those limits."]}, "run_times": {"this_property": ["r²SCAN+SOC single point with band energies, 3 runs (34 atoms, 16 k-points): from 23 s (bands at 5 k-points) to 44 s (bands at 32 k-points) on 16 vCPUs (AMD EPYC), summing to 95 s.", "Gaussian-process model of a hybrid's correction to the bands, 3 runs: 1 to 2 s each on 4 vCPUs (AMD EPYC), summing to 5 s.", "HSE06+SOC single point with band energies, 4 runs (34 atoms, 8 k-points, light settings): from 94 s (bands at 6 k-points) to 2.3 min (bands at 3 k-points) on 32 vCPUs, summing to 7.4 min.", "r²SCAN+SOC single point with band energies, 2 runs (34 atoms, 16 k-points, bands at 42 k-points): 1.8 to 2.7 min each on 16 vCPUs (Intel Xeon).", "BoltzTraP2, band interpolation and Boltzmann transport, 2 runs (34 atoms, 44 bands): 46 s (101 irreducible k-points) and 52 s (47 irreducible k-points) on 4 vCPUs (AMD EPYC).", "BoltzTraP2, band interpolation and search for valleys (34 atoms, 44 bands, 23 irreducible k-points): 3 s on 4 vCPUs (AMD EPYC).", "Together these used 5.7 vCPU-hours."]}}